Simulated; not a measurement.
{"formula": "C10H8N2O6V2Zn", "space_group": "P-1", "property": "effective masses", "method": {"name": "r²SCAN+rVV10 without spin–orbit coupling or phonons, as the bare bands' conductivity masses, averaged over each edge's carriers at 300 K", "program": "The DFT code and BoltzTraP2 26.3.1"}, "notes": ["A carrier's mass is the harmonic mean over directions.", "The distance to the next band is the least at one k-point, among the states within 0.1 eV of the edge.", "A density-of-states mass gives the effective density of states at 300 K, and can lie under the conductivity mass where a band isn't parabolic.", "Values are capped at 50 mₑ. A heavier mass is only rough, and the interpolation's noise can make it far too light.", "Coordinates of k are in the reciprocal axes of the conventional cell.", "The remaining notes are on the crystal's structure and ground state.", "The gap in r²SCAN+rVV10 is typically 20 to 30% too narrow, by our tests."], "caution": "Some of these results are doubtful; see the notes after them.", "values": {"electron_mass_mₑ": 13, "electron_masses_by_direction_mₑ": {"at 4° from b": 6.0, "at 5° from the normal to the bc plane": 22, "at 2° from the normal to the ab plane": "over 50"}, "electron_mass_within_layers_mₑ": 9.5, "electron_density_of_states_mass_mₑ": 8.2, "effective_density_of_conduction_states_at_300_K_per_cm3": 5.9e+20, "conduction_bottom_at": "Γ", "distance_to_the_next_conduction_band_eV": 0.11, "hole_mass_mₑ": 5.8, "hole_masses_by_direction_mₑ": {"at 2° from b": 2.1, "at 2° from the normal to the bc plane": 32, "at 2° from the normal to the ab plane": "over 50"}, "hole_mass_within_layers_mₑ": 3.9, "hole_density_of_states_mass_mₑ": 7.1, "effective_density_of_valence_states_at_300_K_per_cm3": 4.7e+20, "valence_top_at": "zone-boundary point k = (0, 0, 0.5)", "distance_to_the_next_valence_band_eV": 0.1}, "structure": {"cell": {"a": 7.986, "b": 8.084, "c": 10.214, "alpha": 72.06, "beta": 84.24, "gamma": 76.42}, "sites": [["N", "2i", 0.0905, 0.2618, 0.0742], ["N", "2i", 0.1227, 0.9284, 0.7672], ["H", "2i", 0.0801, 0.4172, 0.6782], ["H", "2i", 0.1344, 0.748, 0.1834], ["H", "2i", 0.1904, 0.069, 0.5717], ["H", "2i", 0.3019, 0.3736, 0.0576], ["H", "2i", 0.3048, 0.4804, 0.8022], ["H", "2i", 0.3457, 0.8108, 0.0556], ["H", "2i", 0.4668, 0.1046, 0.6424], ["H", "2i", 0.455, 0.0264, 0.1124], ["Zn", "2i", 0.0938, 0.1423, 0.2844], ["V", "2i", 0.2344, 0.7269, 0.4764], ["V", "2i", 0.3785, 0.3891, 0.3463], ["C", "2i", 0.0329, 0.7691, 0.9904], ["C", "2i", 0.0381, 0.7167, 0.1332], ["C", "2i", 0.0832, 0.3744, 0.7897], ["C", "2i", 0.1606, 0.8608, 0.9008], ["C", "2i", 0.2071, 0.4099, 0.8572], ["C", "2i", 0.2075, 0.3497, -0.0001], ["C", "2i", 0.2291, 0.0152, 0.6779], ["C", "2i", 0.3128, 0.8746, 0.9488], ["C", "2i", 0.3814, 0.0365, 0.7176], ["C", "2i", 0.4239, 0.9632, 0.855], ["O", "2i", 0.0599, 0.7734, 0.571], ["O", "2i", 0.2305, 0.8913, 0.3301], ["O", "2i", 0.2388, 0.5243, 0.4418], ["O", "2i", 0.2824, 0.234, 0.3325], ["O", "2i", 0.4179, 0.513, 0.1946], ["O", "2i", 0.4223, 0.7046, 0.5637]], "relaxed_in": "r²SCAN+rVV10", "starting_structure": "a measured one from the Crystallography Open Database"}, "ground_state": {"method": "r²SCAN+rVV10", "program": "dft", "energy_above_hull_meV_per_atom": 163, "magnetic_order": "none"}, "notes_on_the_results": {"notes": ["Electrons, whose edge lies at Γ: 6.02 mₑ at 4° from b, 22.3 at 5° from the normal to the bc plane and 85 at 2° from the normal to the ab plane, with a harmonic mean of 13.5. Within the layers the mass runs from 6.02 mₑ at 4° from b to 22.3 at 5° from the normal to the bc plane, with a harmonic mean of 9.48. Their density-of-states mass, with all bands and valleys, is 8.22 mₑ. At the edge's own wavevector, the next band lies 0.21 eV higher. Among the states within 0.1 eV of the edge, that vertical distance falls to about 0.11 eV.", "Holes, whose edge lies at the zone-boundary point k = (0, 0, 0.5): 2.06 mₑ at 2° from b, 32.1 at 2° from the normal to the bc plane and 230 at 2° from the normal to the ab plane, with a harmonic mean of 5.77. Within the layers the mass runs from 2.06 mₑ at 2° from b to 32.2 at 3° from the normal to the bc plane, with a harmonic mean of 3.88. Their density-of-states mass, with all bands and valleys, is 7.07 mₑ. At the edge's own wavevector, the next band lies 0.22 eV lower. Among the states within 0.1 eV of the edge, that vertical distance falls to about 0.10 eV."], "on_the_method": {"known_error": "We have no test on bands as narrow as its electrons' and holes', whose masses depend strongly on the functional, and whose real carriers often hop as small polarons."}}, "run_times": {"this_property": ["r²SCAN+rVV10 single point with band energies, 4 runs (58 atoms, 18 k-points): from 21 s (bands at 51 k-points) to 71 s (bands at 320 k-points) on 16 vCPUs (AMD EPYC), summing to 3.6 min.", "BoltzTraP2, band interpolation and Boltzmann transport (58 atoms, 8 bands, 314 irreducible k-points): 4 s on 4 vCPUs (AMD EPYC).", "Together these used 58 vCPU-minutes."]}}